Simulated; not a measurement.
{"formula": "Y3Ni6Al2", "space_group": "Im-3m", "property": "relaxed structure and formation energy", "method": {"name": "r²SCAN", "program": "dft", "known_error": "On alloys and other crystals with few anions or none in our tests, it missed measured formation enthalpies by 0.05 eV per atom and volumes by 1.5% on average. Its competing phases and elements may have used one too. Put on one zero, their energies agreed within 0.13 meV per atom in nine of ten, but about one magnetic run in fifty ended in another state."}, "notes": ["A learned potential took the relaxation's first steps, and DFT finished it. No distortion of lower symmetry was looked for, except any that an order of spins or orbitals brings, so the crystal may be unstable against one.", "The hull is built from a list of measured and predicted phases of these elements, in the same method. Most of those were relaxed by a learned potential and then loosely by DFT, which in a few left the potential's cell as it was.", "In our tests the cohesive energies of 22 transition metals missed by 0.4 eV per atom on average, and a compound carries its elements' errors in proportion.", "The states at the Fermi level are averaged over about 0.1 eV.", "The formation energy is relative to hcp Y (ferromagnetic in r²SCAN, unlike the real metal; the moments lower it by about 40 meV per atom), ferromagnetic fcc Ni and fcc Al.", "Our list of phases has no other structure of this formula, so none was compared."], "values": {"formation_energy_eV_per_atom": -0.528, "energy_above_hull_meV_per_atom": 0, "cohesive_energy_eV_per_atom": 4.84, "band_gap_eV": 0.0, "states_at_fermi_level_per_eV_per_atom": 0.55, "unenhanced_sommerfeld_coefficient_mJ_per_K2_per_mol_of_atoms": 1.29, "density_g_per_cm3": 6.38, "volume_Å3_per_atom": 15.92, "magnetic_order": "none", "dimensions_of_bonding": 3, "is_polar": false, "nearest_neighbours_Å": {"Ni–Al": 2.45, "Y–Ni": 2.78}, "neighbours": {"Y": "8 Ni (4 at 2.78 and 4 at 2.98 Å), 4 Al at 3.16 Å and 5 Y (1 at 3.66 and 4 at 3.70 Å)", "Ni": "2 Al at 2.45 Å, 6 Ni (4 at 2.56 and 2 at 2.96 Å) and 4 Y (2 at 2.78 and 2 at 2.98 Å)", "Al": "6 Ni at 2.45 Å and 6 Y at 3.16 Å [icosahedron]"}, "lowest_mixture_of_other_formulas": [{"formula": "Y6Ni13Al4", "space_group": "Im-3m", "share_of_atoms": 0.836, "formation_energy_eV_per_atom": -0.509, "structure_is_by_analogy": true}, {"formula": "Y3Ni4Al2", "space_group": "C2/m", "share_of_atoms": 0.164, "formation_energy_eV_per_atom": -0.54, "structure_is_from": "OQMD"}], "energy_above_that_mixture_meV_per_atom": -14}, "measured": ["Measured at an unlisted temperature: a = 8.915 Å (Koordinatsionnaya Khimiya 18, 424, 1992; COD 1523107). The relaxed volume is 1.1% smaller. In the measured cell, the relaxed fractional coordinates put every atom within 0.04 Å of its measured place.", "Measured: volume 16.10 Å³/atom (diffraction)."], "structure": {"cell": {"a": 8.882}, "sites": [["Y", "12e", 0.2942, 0, 0], ["Ni", "24h", 0, 0.3332, 0.3332], ["Al", "8c", 0.25, 0.25, 0.25]], "relaxed_in": "r²SCAN", "before_relaxation": {"source": "a measured one from the Crystallography Open Database", "space_group": "Im-3m", "cell": {"a": 8.915}, "sites": [["Y", "12e", 0.29, 0, 0], ["Ni", "24h", 0, 0.33, 0.33], ["Al", "8c", 0.25, 0.25, 0.25]]}}, "notes_on_the_results": {"notes": ["The relaxed crystal is itself among the listed phases, one from the Materials Project, and the Materials Project or the COD lists a sample in its space group.", "No lower state came from starting with parallel or opposed spins."]}, "run_times": {"relaxation_and_ground_state": ["The learned potential PET-OMat, first guess at the structure, which DFT may not use (22 atoms): 13 s on 4 vCPUs (Intel Xeon).", "r²SCAN single point, 7 runs (22 atoms): from 7 s (5×5×5 k-mesh, light settings) to 30 s (5×5×5 k-mesh, spin-polarised, light settings) on 4 vCPUs (AMD EPYC), summing to 2.0 min.", "r²SCAN single point, 6 runs (spin-polarised, light settings): from 14 s to 53 s (both of those: 22 atoms, 5×5×5 k-mesh) on 16 vCPUs (AMD EPYC), summing to 2.7 min.", "r²SCAN relaxation (22 atoms, 5×5×5 k-mesh, 5 steps): 10 s on 16 vCPUs (AMD EPYC).", "r²SCAN single point with band energies (22 atoms, 5×5×5 k-mesh, bands at 47 k-points): 11 s on 16 vCPUs (AMD EPYC).", "Together these used 58 vCPU-minutes."]}}